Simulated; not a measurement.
{"series": "Wet etching by H₂O₂, keeping its O–O bond, with 3 further water molecules: Si–OSi(OH)₃, with OH or CH₃ on the centre", "what_changes": "the number of CH₃ groups on the centre", "about": "These values are gathered from the members' own records, and the series may have further members that aren't given here. A pair of members is compared in the methods that have both. The methods disagree on it if two put it in opposite orders, each by more than any stated margin, and it's otherwise too close to tell if one is within that margin. Signs are counted likewise. A percentage is null where the mean size is within the margin. Agreement between methods doesn't show that they're right.", "quantities": [{"quantity": "the free-energy barrier at 25 °C, in kJ/mol, as the largest rise from the separate reactants, their complex or an intermediate", "methods_and_checks": ["Each cluster is a free molecule, whose name gives the bond that breaks after a dash, or as atoms 1 and 2 of its SMILES, and one step's rate isn't a film's etch rate. The functionals' values are def2-TZVPD single points by PySCF 2.15.1, in SMD water unless another continuum is named, on B3LYP-D4's structures, which a learned potential proposed, and with B3LYP-D4's vibrations. Any CCSD(T) is Psi4 1.11's DLPNO, with MP2's correction to the basis limit and ωB97M-V's solvation. The separate reactants are the cluster alone, and the etchant with its waters, each at 1 mol/L but for water, which is pure. Every method's barrier is along the path whose top is the lowest found by ωB97M-V, though it may start from a minimum beside that path, and every method's highest free energy is on that same path, which needn't be the lowest by the other methods. These calculations missed their check against measurements. ωB97M-V's barriers are 13 kJ/mol (17%) off on average for molecules in water, and order 49 of 53 clearly different pairs rightly, but its differences are about as far off as the measured ones are large. Against films' etch rates it's 27 kJ/mol (30%) off for Si, Ge and their compounds, and 44 (54%) too low for metals' oxides. It orders only 24 of 35 clear pairs of films rightly, and wrongly makes nitride faster than silica in dilute HF, and Ge slower than Si in H₂O₂."], "members": [{"member": "Si(OH)₃–OSi(OH)₃", "note": "Associative.", "ωB97M-V": 75.2, "PBE0-D3(BJ)": 76.8, "r²SCAN-D4": 68.7, "LC-ωPBE-D3(BJ)": 80.9, "ωB97M-V in C-PCM": 77.0}, {"member": "Si(CH₃)₃–OSi(OH)₃", "note": "Associative.", "ωB97M-V": 136.7, "PBE0-D3(BJ)": 138.1, "r²SCAN-D4": 124.7, "LC-ωPBE-D3(BJ)": 140.8, "ωB97M-V in C-PCM": 153.7}], "agreement": {"margin": 4.0, "all methods": {"on_each_member's_sign": {"agree": 2, "disagree": 0}, "on_each_pair's_order": {"agree": 1, "disagree": 0}}, "PBE0-D3(BJ) against ωB97M-V": {"on_each_member's_sign": {"agree": 2, "disagree": 0}, "on_each_pair's_order": {"agree": 1, "disagree": 0}, "mean_difference": 1.5, "mean_absolute_difference_as_percent_of_the_mean_size": 1.4, "mean_absolute_difference_in_changes_between_members_as_percent_of_their_mean_size": 0.3}, "r²SCAN-D4 against ωB97M-V": {"on_each_member's_sign": {"agree": 2, "disagree": 0}, "on_each_pair's_order": {"agree": 1, "disagree": 0}, "mean_difference": -9.25, "mean_absolute_difference_as_percent_of_the_mean_size": 8.7, "mean_absolute_difference_in_changes_between_members_as_percent_of_their_mean_size": 8.9}, "LC-ωPBE-D3(BJ) against ωB97M-V": {"on_each_member's_sign": {"agree": 2, "disagree": 0}, "on_each_pair's_order": {"agree": 1, "disagree": 0}, "mean_difference": 4.9, "mean_absolute_difference_as_percent_of_the_mean_size": 4.6, "mean_absolute_difference_in_changes_between_members_as_percent_of_their_mean_size": 2.6}, "ωB97M-V in C-PCM against ωB97M-V": {"on_each_member's_sign": {"agree": 2, "disagree": 0}, "on_each_pair's_order": {"agree": 1, "disagree": 0}, "mean_difference": 9.4, "mean_absolute_difference_as_percent_of_the_mean_size": 8.9, "mean_absolute_difference_in_changes_between_members_as_percent_of_their_mean_size": 24.7}}}, {"quantity": "the path's highest free energy above the separate reactants at 25 °C, in kJ/mol", "methods_and_checks": ["Each cluster is a free molecule, whose name gives the bond that breaks after a dash, or as atoms 1 and 2 of its SMILES, and one step's rate isn't a film's etch rate. The functionals' values are def2-TZVPD single points by PySCF 2.15.1, in SMD water unless another continuum is named, on B3LYP-D4's structures, which a learned potential proposed, and with B3LYP-D4's vibrations. Any CCSD(T) is Psi4 1.11's DLPNO, with MP2's correction to the basis limit and ωB97M-V's solvation. The separate reactants are the cluster alone, and the etchant with its waters, each at 1 mol/L but for water, which is pure. Every method's barrier is along the path whose top is the lowest found by ωB97M-V, though it may start from a minimum beside that path, and every method's highest free energy is on that same path, which needn't be the lowest by the other methods. These calculations missed their check against measurements. ωB97M-V's barriers are 13 kJ/mol (17%) off on average for molecules in water, and order 49 of 53 clearly different pairs rightly, but its differences are about as far off as the measured ones are large. Against films' etch rates it's 27 kJ/mol (30%) off for Si, Ge and their compounds, and 44 (54%) too low for metals' oxides. It orders only 24 of 35 clear pairs of films rightly, and wrongly makes nitride faster than silica in dilute HF, and Ge slower than Si in H₂O₂."], "members": [{"member": "Si(OH)₃–OSi(OH)₃", "ωB97M-V": 75.2, "PBE0-D3(BJ)": 76.8, "r²SCAN-D4": 68.7, "LC-ωPBE-D3(BJ)": 80.9, "ωB97M-V in C-PCM": 77.0}, {"member": "Si(CH₃)₃–OSi(OH)₃", "ωB97M-V": 136.7, "PBE0-D3(BJ)": 138.1, "r²SCAN-D4": 124.7, "LC-ωPBE-D3(BJ)": 140.8, "ωB97M-V in C-PCM": 153.7}], "agreement": {"margin": 4.0, "all methods": {"on_each_member's_sign": {"agree": 2, "disagree": 0}, "on_each_pair's_order": {"agree": 1, "disagree": 0}}, "PBE0-D3(BJ) against ωB97M-V": {"on_each_member's_sign": {"agree": 2, "disagree": 0}, "on_each_pair's_order": {"agree": 1, "disagree": 0}, "mean_difference": 1.5, "mean_absolute_difference_as_percent_of_the_mean_size": 1.4, "mean_absolute_difference_in_changes_between_members_as_percent_of_their_mean_size": 0.3}, "r²SCAN-D4 against ωB97M-V": {"on_each_member's_sign": {"agree": 2, "disagree": 0}, "on_each_pair's_order": {"agree": 1, "disagree": 0}, "mean_difference": -9.25, "mean_absolute_difference_as_percent_of_the_mean_size": 8.7, "mean_absolute_difference_in_changes_between_members_as_percent_of_their_mean_size": 8.9}, "LC-ωPBE-D3(BJ) against ωB97M-V": {"on_each_member's_sign": {"agree": 2, "disagree": 0}, "on_each_pair's_order": {"agree": 1, "disagree": 0}, "mean_difference": 4.9, "mean_absolute_difference_as_percent_of_the_mean_size": 4.6, "mean_absolute_difference_in_changes_between_members_as_percent_of_their_mean_size": 2.6}, "ωB97M-V in C-PCM against ωB97M-V": {"on_each_member's_sign": {"agree": 2, "disagree": 0}, "on_each_pair's_order": {"agree": 1, "disagree": 0}, "mean_difference": 9.4, "mean_absolute_difference_as_percent_of_the_mean_size": 8.9, "mean_absolute_difference_in_changes_between_members_as_percent_of_their_mean_size": 24.7}}}, {"quantity": "the free energy of the whole reaction with the neutral reagent, between separate molecules with no explicit water at 25 °C, in kJ/mol", "methods_and_checks": ["Each cluster is a free molecule, whose name gives the bond that breaks after a dash, or as atoms 1 and 2 of its SMILES, and one step's rate isn't a film's etch rate. The functionals' values are def2-TZVPD single points by PySCF 2.15.1, in SMD water unless another continuum is named, on B3LYP-D4's structures, which a learned potential proposed, and with B3LYP-D4's vibrations. Any CCSD(T) is Psi4 1.11's DLPNO, with MP2's correction to the basis limit and ωB97M-V's solvation. The separate reactants are the cluster alone, and the etchant with its waters, each at 1 mol/L but for water, which is pure.", "Against eight measured equilibria, ωB97M-V's net reactions are 28 kJ/mol (109%) too favourable for the four in which HF replaces a borate's OH, and 6 (47%) off on average for the rest."], "members": [{"member": "Si(OH)₃–OSi(OH)₃", "ωB97M-V": 23.8, "PBE0-D3(BJ)": 25.3, "r²SCAN-D4": 21.1, "LC-ωPBE-D3(BJ)": 28.0, "CCSD(T)": 24.5, "ωB97M-V in C-PCM": 23.8}, {"member": "Si(CH₃)₃–OSi(OH)₃", "ωB97M-V": 18.1, "PBE0-D3(BJ)": 19.9, "r²SCAN-D4": 15.0, "LC-ωPBE-D3(BJ)": 22.9, "CCSD(T)": 18.3, "ωB97M-V in C-PCM": 18.8}], "agreement": {"margin": 4.0, "all methods": {"on_each_member's_sign": {"agree": 2, "disagree": 0}, "on_each_pair's_order": {"agree": 1, "disagree": 0}}, "PBE0-D3(BJ) against ωB97M-V": {"on_each_member's_sign": {"agree": 2, "disagree": 0}, "on_each_pair's_order": {"agree": 1, "disagree": 0}, "mean_difference": 1.65, "mean_absolute_difference_as_percent_of_the_mean_size": 7.9, "mean_absolute_difference_in_changes_between_members_as_percent_of_their_mean_size": 5.3}, "r²SCAN-D4 against ωB97M-V": {"on_each_member's_sign": {"agree": 2, "disagree": 0}, "on_each_pair's_order": {"agree": 1, "disagree": 0}, "mean_difference": -2.9, "mean_absolute_difference_as_percent_of_the_mean_size": 13.8, "mean_absolute_difference_in_changes_between_members_as_percent_of_their_mean_size": 7.0}, "LC-ωPBE-D3(BJ) against ωB97M-V": {"on_each_member's_sign": {"agree": 2, "disagree": 0}, "on_each_pair's_order": {"agree": 1, "disagree": 0}, "mean_difference": 4.5, "mean_absolute_difference_as_percent_of_the_mean_size": 21.5, "mean_absolute_difference_in_changes_between_members_as_percent_of_their_mean_size": 10.5}, "CCSD(T) against ωB97M-V": {"on_each_member's_sign": {"agree": 2, "disagree": 0}, "on_each_pair's_order": {"agree": 1, "disagree": 0}, "mean_difference": 0.45, "mean_absolute_difference_as_percent_of_the_mean_size": 2.1, "mean_absolute_difference_in_changes_between_members_as_percent_of_their_mean_size": 8.8}, "ωB97M-V in C-PCM against ωB97M-V": {"on_each_member's_sign": {"agree": 2, "disagree": 0}, "on_each_pair's_order": {"agree": 1, "disagree": 0}, "mean_difference": 0.35, "mean_absolute_difference_as_percent_of_the_mean_size": 1.7, "mean_absolute_difference_in_changes_between_members_as_percent_of_their_mean_size": 12.3}}}]}